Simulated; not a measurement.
{"formula": "Tl2Ca3O6", "space_group": "Pbam", "property": "electric field gradients and quadrupole couplings", "method": {"name": "r²SCAN", "program": "dft", "known_error": "In our tests on 74 crystals, 83 quadrupole couplings of various elements lay typically 10% from the measured ones, and within 25% four times in five, though small ones can be far off."}, "notes": ["The gradients are for atoms at rest. Vzz is the tensor's principal value of largest size. A coupling is the size of eQVzz/h, for the isotope's tabulated quadrupole moment Q (Stone, IAEA, INDC(NDS)-0833, 2021). A site's number counts its element's sites in the structure's order.", "Spin–orbit coupling is left out, which can move the gradients at and beside Tl. In our tests it moved some heavy elements' by next to nothing, and Bi's in Bi₂Se₃ by over half.", "We haven't compared a gradient at Tl1 and Tl2 with measurement, so the known error doesn't cover it."], "structure": {"cell": {"a": 11.266, "b": 16.521, "c": 3.337}, "sites": [["Tl", "4g", 0.0851, 0.1481, 0], ["Tl", "4g", 0.1348, 0.5454, 0], ["Ca", "4h", 0.1036, 0.3539, 0.5], ["Ca", "4h", 0.1339, 0.9595, 0.5], ["Ca", "4h", 0.1717, 0.7256, 0.5], ["O", "2a", 0, 0, 0], ["O", "2d", 0, 0.5, 0.5], ["O", "4g", 0.0535, 0.6599, 0], ["O", "4g", 0.191, 0.2613, 0], ["O", "4g", 0.2188, 0.4321, 0], ["O", "4h", 0.0421, 0.8333, 0.5], ["O", "4h", 0.2156, 0.0956, 0.5]], "relaxed_in": "r²SCAN", "starting_structure": "a measured one from the Crystallography Open Database"}, "values": {"sites": {"Tl1": {"Vzz_1e21_V_per_m2": 14.9, "asymmetry": 0.22}, "Tl2": {"Vzz_1e21_V_per_m2": -45.5, "asymmetry": 0.12}, "Ca1": {"Vzz_1e21_V_per_m2": -2.75, "asymmetry": 0.3, "isotope": "43Ca", "quadrupole_coupling_size_MHz": 2.71, "highest_NQR_line_MHz": 0.575}, "Ca2": {"Vzz_1e21_V_per_m2": 0.99, "asymmetry": 0.75, "isotope": "43Ca", "quadrupole_coupling_size_MHz": 0.975, "highest_NQR_line_MHz": 0.196}, "Ca3": {"Vzz_1e21_V_per_m2": 1.75, "asymmetry": 0.58, "isotope": "43Ca", "quadrupole_coupling_size_MHz": 1.72, "highest_NQR_line_MHz": 0.356}, "O1": {"Vzz_1e21_V_per_m2": 6.98, "asymmetry": 0.04, "Vzz_axis": "towards a neighbouring Tl", "isotope": "17O", "quadrupole_coupling_size_MHz": 4.32, "highest_NQR_line_MHz": 1.3}, "O2": {"Vzz_1e21_V_per_m2": -6.62, "asymmetry": 0.27, "Vzz_axis": "at 90° to its shortest bond (to Tl)", "isotope": "17O", "quadrupole_coupling_size_MHz": 4.1, "highest_NQR_line_MHz": 1.21}, "O3": {"Vzz_1e21_V_per_m2": 10.6, "asymmetry": 0.06, "Vzz_axis": "towards a neighbouring Tl", "isotope": "17O", "quadrupole_coupling_size_MHz": 6.59, "highest_NQR_line_MHz": 1.98}, "O4": {"Vzz_1e21_V_per_m2": 7.88, "asymmetry": 0.13, "Vzz_axis": "towards a neighbouring Tl", "isotope": "17O", "quadrupole_coupling_size_MHz": 4.88, "highest_NQR_line_MHz": 1.46}, "O5": {"Vzz_1e21_V_per_m2": 10.8, "asymmetry": 0.06, "Vzz_axis": "towards a neighbouring Tl", "isotope": "17O", "quadrupole_coupling_size_MHz": 6.71, "highest_NQR_line_MHz": 2.01}, "O6": {"Vzz_1e21_V_per_m2": -7.5, "asymmetry": 0.44, "Vzz_axis": "at 89° to its shortest bond (to Tl)", "isotope": "17O", "quadrupole_coupling_size_MHz": 4.64, "highest_NQR_line_MHz": 1.34}, "O7": {"Vzz_1e21_V_per_m2": -7.76, "asymmetry": 0.1, "Vzz_axis": "towards a neighbouring Ca", "isotope": "17O", "quadrupole_coupling_size_MHz": 4.8, "highest_NQR_line_MHz": 1.44}}}, "ground_state": {"method": "r²SCAN", "program": "dft", "energy_above_hull_meV_per_atom": 0, "magnetic_order": "none"}, "notes_on_the_results": {"notes": ["By Löwdin's projections, O3's p orbital along the axis of Vzz holds 1.49 electrons, and the two across it 1.75 each on average; O4's p orbital along the axis of Vzz holds 1.54 electrons, and the two across it 1.74 each on average; O5's p orbital along the axis of Vzz holds 1.48 electrons, and the two across it 1.75 each on average. These counts move charge from anions to cations, so they compare only between sites with like neighbours, and to about 0.03 electron. In our tests such counts followed large changes of a gradient, but not always those of about 10%.", "The remaining notes are on the crystal's structure and ground state.", "At its size, the gap in r²SCAN is typically 20 to 40% too narrow, by our tests, and can be under half the real one."]}, "run_times": {"this_property": ["r²SCAN single point with electric field gradients (44 atoms, 72 k-points): 31 s on 16 vCPUs (AMD EPYC).", "r²SCAN single point (44 atoms, 72 k-points): 39 s on 16 vCPUs (AMD EPYC).", "Together these used 19 vCPU-minutes."]}}